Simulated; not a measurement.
{"formula": "Zr6Tl2H", "space_group": "Fm-3m", "property": "relaxed structure and formation energy", "method": {"name": "r²SCAN", "program": "our DFT code", "known_error": "On alloys and other crystals with few anions or none in our tests, it missed measured formation enthalpies by 0.05 eV per atom and volumes by 1.5% on average. Its competing phases and elements may have used any of our builds. Put on one zero, their energies agreed within 0.13 meV per atom in nine of ten, but about one magnetic run in fifty ended in another state."}, "notes": ["A learned potential took the relaxation's first steps, and DFT finished it. No distortion of lower symmetry was looked for, except any that an order of spins or orbitals brings, so the crystal may be unstable against one.", "The values with spin–orbit coupling rest on a further run, with no atom moved. All the others leave it out. In our tests on six compounds, our DFT code and VASP differed by 0.01 eV per atom on average in the coupling's effect on the formation energy.", "The hull is built from a list of measured and predicted phases of these elements, in the same method. Most of those were relaxed by a learned potential and then loosely by DFT, which in a few left the potential's cell as it was.", "In our tests the cohesive energies of 22 transition metals missed by 0.4 eV per atom on average, and a compound carries its elements' errors in proportion.", "Without spin–orbit coupling, which lowers free atoms of Tl, Pb, Bi and Po, the cohesive energy is too high.", "The states at the Fermi level are averaged over about 0.1 eV.", "The formation energy is relative to ω-Zr (lower in r²SCAN than its usual form), hcp Tl and H₂ molecules.", "Our list of phases has no other structure of this formula, so none was compared."], "structure": {"cell": {"a": 8.971}, "sites": [["Zr", "24e", 0.2505, 0, 0], ["Tl", "8c", 0.25, 0.25, 0.25], ["H", "4a", 0, 0, 0]], "relaxed_in": "r²SCAN", "before_relaxation": {"source": "a calculated one from the Alexandria database", "space_group": "Fm-3m", "cell": {"a": 8.993}, "sites": [["Zr", "24e", 0.2511, 0, 0], ["Tl", "8c", 0.25, 0.25, 0.25], ["H", "4a", 0, 0, 0]]}}, "values": {"formation_energy_eV_per_atom": -0.243, "energy_above_hull_meV_per_atom": 8, "cohesive_energy_eV_per_atom": 4.76, "band_gap_eV": 0.0, "states_at_fermi_level_per_eV_per_atom": 0.49, "unenhanced_sommerfeld_coefficient_mJ_per_K2_per_mol_of_atoms": 1.16, "density_g_per_cm3": 8.81, "volume_Å3_per_atom": 20.05, "magnetic_order": "none", "formation_energy_with_spin_orbit_eV_per_atom": -0.269, "band_gap_with_spin_orbit_eV": 0.0, "states_at_fermi_level_with_spin_orbit_per_eV_per_atom": 0.58, "dimensions_of_bonding": 3, "is_polar": false, "nearest_neighbours_Å": {"Zr–H": 2.25, "Zr–Tl": 3.17}, "neighbours": {"Zr": "1 H at 2.25 Å, 8 Zr (4 at 3.17 and 4 at 3.18 Å) and 4 Tl at 3.17 Å", "Tl": "12 Zr at 3.17 Å [cuboctahedron]", "H": "6 Zr at 2.25 Å [HZr₆ octahedron]"}, "lowest_mixture_of_other_formulas": [{"formula": "Zr3Tl", "space_group": "Pm-3n", "share_of_atoms": 0.722, "formation_energy_eV_per_atom": -0.17, "structure_is_from": "Alexandria"}, {"formula": "ZrH2", "space_group": "I4/mmm", "share_of_atoms": 0.167, "formation_energy_eV_per_atom": -0.633, "structure_is_from": "the Materials Project"}, {"formula": "Zr5Tl3", "space_group": "I4/mcm", "share_of_atoms": 0.111, "formation_energy_eV_per_atom": -0.194, "structure_is_by_analogy": true}], "energy_above_that_mixture_meV_per_atom": 8}, "notes_on_the_results": {"notes": ["The relaxed crystal is itself among the listed phases, one from Alexandria.", "No lower state came from starting with parallel or opposed spins."]}, "run_times": {"relaxation_and_ground_state": ["The learned potential PET-MAD, first guess at the structure, which DFT may not use (9 atoms): 9 s on 4 vCPUs (AMD EPYC).", "Our DFT code, r²SCAN single point, 14 runs: from 7 s (9 atoms, 6×6×6 k-mesh, light settings) to 42 s (9 atoms, 6×6×6 k-mesh, spin-polarised, light settings) on 4 vCPUs (Intel Xeon), summing to 5.4 min.", "Our DFT code, r²SCAN single point, 2 runs (18 atoms, 108 k-points, spin-polarised, light settings): 9 to 12 s each on 16 vCPUs (Intel Xeon).", "Our DFT code, r²SCAN relaxation (9 atoms, 6×6×6 k-mesh, 5 steps): 16 s on 4 vCPUs (Intel Xeon).", "Our DFT code, r²SCAN single point with band energies (9 atoms, 6×6×6 k-mesh, bands at 68 k-points): 18 s on 4 vCPUs (Intel Xeon).", "Our DFT code, r²SCAN single point with density of states (9 atoms, 5×5×5 k-mesh, 10×10×10 k-mesh for the density of states): 18 s on 4 vCPUs (Intel Xeon).", "Our DFT code, r²SCAN+SOC single point with density of states (9 atoms, 5×5×5 k-mesh, 10×10×10 k-mesh for the density of states): 10 s on 16 vCPUs (Intel Xeon).", "Together these used 34 vCPU-minutes."]}}